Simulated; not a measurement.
{"formula": "Ba2CuAgP2", "space_group": "P-6m2", "property": "electric field gradients and quadrupole couplings", "method": {"name": "r²SCAN+rVV10", "program": "dft", "known_error": "In our tests on 74 crystals, 83 quadrupole couplings of various elements lay typically 10% from the measured ones, and within 25% four times in five, though small ones can be far off."}, "notes": ["The gradients are for atoms at rest. Vzz is the tensor's principal value of largest size. A coupling is the size of eQVzz/h, for the isotope's tabulated quadrupole moment Q (Stone, IAEA, INDC(NDS)-0833, 2021). A site's number counts its element's sites in the structure's order."], "caution": "Some of these results are doubtful; see the notes after them.", "values": {"sites": {"Ba": {"Vzz_1e21_V_per_m2": -5.94, "asymmetry": 0.0, "isotope": "137Ba", "quadrupole_coupling_size_MHz": 33.9, "highest_NQR_line_MHz": 17.0}, "Cu": {"Vzz_1e21_V_per_m2": 10.8, "asymmetry": 0.0, "Vzz_axis": "along c", "isotope": "63Cu", "quadrupole_coupling_size_MHz": 57.4, "highest_NQR_line_MHz": 28.7}, "Ag": {"Vzz_1e21_V_per_m2": 27.0, "asymmetry": 0.0}, "P1": {"Vzz_1e21_V_per_m2": -3.39, "asymmetry": 0.0}, "P2": {"Vzz_1e21_V_per_m2": -4.55, "asymmetry": 0.0}}}, "structure": {"cell": {"a": 4.349, "c": 8.975}, "sites": [["Ba", "2g", 0, 0, 0.2471], ["Cu", "1c", "1/3", "2/3", 0], ["Ag", "1f", "2/3", "1/3", 0.5], ["P", "1d", "1/3", "2/3", 0.5], ["P", "1e", "2/3", "1/3", 0]], "relaxed_in": "r²SCAN+rVV10", "starting_structure": "a calculated one from the Open Quantum Materials Database"}, "ground_state": {"method": "r²SCAN+rVV10", "program": "dft", "energy_above_hull_meV_per_atom": 26, "magnetic_order": "none"}, "notes_on_the_results": {"notes": ["By Löwdin's projections, Cu's d orbitals hold 9.76 electrons, and dxy + dx²−y² − (dxz + dyz)/2 − dz² is −0.01, with z along the axis of Vzz. These counts move charge from anions to cations, so they compare only between sites with like neighbours, and to about 0.03 electron. A positive imbalance makes Vzz more positive, but uneven p orbitals, which aren't counted, often outweigh it.", "At Ba, Ag, P1 and P2, a coarser mesh of k-points may change the gradient by up to a quarter, or by 0.04 × 10²¹ V/m² where it is small.", "The remaining notes are on the crystal's structure and ground state.", "The ground state's bands, in r²SCAN+rVV10, touch or overlap only slightly, and that functional can close a real gap."]}, "run_times": {"this_property": ["r²SCAN+rVV10 single point with electric field gradients (6 atoms, 3,249 k-points): 15 s on 16 vCPUs (AMD EPYC).", "r²SCAN+rVV10 single point with electric field gradients (6 atoms, 1,575 k-points): 23 s on 4 vCPUs (AMD EPYC).", "r²SCAN+rVV10 single point (6 atoms, 864 k-points): 22 s on 4 vCPUs (AMD EPYC).", "Together these used 7.0 vCPU-minutes."]}}